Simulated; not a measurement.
{"formula": "Rb4PaNp3Te8", "space_group": "R-3m", "property": "magnetic ground state among collinear orders", "method": {"name": "r²SCAN+rVV10", "program": "dft", "known_error": "On compounds of Ce, Yb and the actinides in our tests, it told rightly whether a magnet has a net moment or is an antiferromagnet in 29 of 41, and gave moments to 30 of 43 that have no magnetic order."}, "notes": ["The moments are spins alone, and a site's is that within a sphere whose radius is about 0.4 of its atom's shortest bond.", "A label such as Te1 counts that element's sites, in the structure's order.", "The values with spin–orbit coupling rest on a further run, with no atom moved and the spins started along c. All the others leave it out. A small change in an actinide's spin doesn't show that the coupling matters little.", "The polarisation is averaged over about 0.1 eV.", "Few compounds of Pa have been made, so a missing competing phase is likelier than usual.", "A partly filled 5f shell has several states in r²SCAN, and a calculation can end in one that is up to 0.1 eV per atom above the lowest, with another gap and another ranking of the magnetic orders. In our tests, r²SCAN's volumes for metals with moments on uranium, plutonium or americium ran from 6% too small to 15% too large.", "The moments on protactinium and neptunium are the spins alone, without the orbital moment, which opposes the spin and is usually as large or larger. The real moments on protactinium and neptunium, and their order, may be quite different, and in many such metals they vanish.", "r²SCAN+rVV10 can give a metal moments that are too large, or that the real one lacks, and can choose the wrong order."], "caution": "Some of these results are doubtful; see the notes after them.", "values": {"magnetic_order": "ferromagnetic", "kind_of_order_is_decided_in_this_method": false, "net_moment_μB_per_formula_unit": 14.0, "magnetisation_T": 0.27, "site_moments_μB": {"Pa": 1.42, "Np": 3.9, "Te1": -0.06, "Te2": -0.05}, "spin_polarisation_at_fermi_level_percent": 100, "whole_band_gap_of_the_insulating_spin_eV": 2.2, "with_spin_orbit": {"sizes_of_spin_moments_μB": {"Pa": 1.26, "Np": 3.76}, "net_spin_moment_μB_per_formula_unit": 13.54}, "without_it_on_the_same_k_points": {"sizes_of_spin_moments_μB": {"Pa": 1.42, "Np": 3.9}, "net_spin_moment_μB_per_formula_unit": 14.0}, "list_of_orders": [{"order": "parallel spins", "energy_meV_per_magnetic_atom": 0}, {"order": "spins opposed in none of the Np–Pa pairs at 4.57 Å, none of the Np–Np pairs at 4.57 Å and all of the Np–Pa pairs at 8.88 Å", "energy_meV_per_magnetic_atom": 11.9}, {"order": "spins opposed in 1/3 of the Np–Pa pairs at 4.57 Å, 1/3 of the Np–Np pairs at 4.57 Å and 1/3 of the Np–Pa pairs at 8.88 Å", "energy_meV_per_magnetic_atom": 18.8}, {"order": "spins opposed in all of the Np–Pa pairs at 4.57 Å, none of the Np–Np pairs at 4.57 Å and none of the Np–Pa pairs at 8.88 Å", "energy_meV_per_magnetic_atom": 65}]}, "structure": {"cell": {"a": 9.136, "c": 25.44}, "sites": [["Rb", "3a", 0, 0, 0], ["Rb", "9e", 0.5, 0, 0], ["Pa", "3b", 0, 0, 0.5], ["Np", "9d", 0.5, 0, 0.5], ["Te", "6c", 0, 0, 0.2361], ["Te", "18h", 0.1651, 0.8349, 0.5691]], "relaxed_in": "r²SCAN+rVV10", "starting_structure": "a calculated one from the Alexandria database"}, "ground_state": {"method": "r²SCAN+rVV10", "program": "dft", "energy_above_hull_meV_per_atom": 9}, "notes_on_the_results": {"notes": ["By their coarse meshes of k-points, the list's energies can be several meV off.", "The magnetic order is undecided, since the lowest states are too close to rank with confidence. One of them has opposed spins and no net moment, and the values are for another.", "This is the lowest state found from eight collinear starts. The list's distances and energies, per Pa or Np atom, are from rougher runs with fewer k-points, on the structure relaxed from parallel spins. With the full k-points, and relaxed only where that promised a gain, the best other state lies 2.2 meV per Pa or Np atom higher. The list leaves out further states, from +18.9 up.", "The ground state's Fermi level lies about 0.3 eV above a gap of about 0.8 eV, with 2 electrons between them for every 16 atoms. It is a half-metal, with its gap in the minority spin. DFT can miss strong correlation in the 5f bands of protactinium and neptunium, so the real states at the Fermi level may be quite different.", "Spin–orbit coupling takes the ground state's density of states at the Fermi level from 0.24 to 0.38 per eV per atom."]}}